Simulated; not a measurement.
{"formula": "Na3LaBi2S6", "space_group": "C2/m", "property": "spin–orbit splittings at the band edges", "method": {"name": "r²SCAN with spin–orbit coupling", "program": "dft", "known_error": "In our tests on 11 semiconductors with no atom heavier than tellurium, r²SCAN's split-off energies were typically 5% under the measured ones (in Carrier and Wei, arXiv:cond-mat/0403409), while its gaps are usually too narrow, and its spin splittings have had only one test against measurement (Sakano et al., arXiv:1205.3005)."}, "notes": ["The bands, and so the gap, were made self-consistent with spin–orbit coupling, with no atom moved.", "The crystal has an inversion, which with time reversal keeps every level twofold, so no band's spins are split.", "Coordinates of k are in the reciprocal axes of the conventional cell.", "The remaining notes are on the crystal's structure and ground state.", "Without spin–orbit coupling, the gap in r²SCAN of a compound of Pb, Bi or Po can be far wider than the real one, as it is in PbTe and Bi₂Te₃.", "With spin–orbit coupling a gap in r²SCAN is usually too narrow, so it needn't be nearer the real one than the gap without."], "structure": {"cell": {"a": 7.108, "b": 12.315, "c": 7.106, "beta": 109.43}, "sites": [["Na", "2a", 0, 0, 0], ["Na", "4g", 0, 0.33, 0], ["La", "2d", 0, 0.5, 0.5], ["Bi", "4h", 0, 0.1665, 0.5], ["S", "4i", 0.2405, 0, 0.7395], ["S", "8j", 0.2485, 0.3303, 0.7376]], "relaxed_in": "r²SCAN", "starting_structure": "a calculated one from the Alexandria database"}, "values": {"r²SCAN_gap_without_the_coupling_eV": 2.63, "r²SCAN_gap_with_the_coupling_eV": 1.96, "valence_top_at": "zone-boundary point k = (0, 1, 0)", "conduction_bottom_at": "zone-boundary point k = (0, 0, 0.5)", "valence_spin_splitting_meV": 0, "valence_spin_splitting_coefficient_α_eV_Å": 0, "conduction_spin_splitting_meV": 0, "conduction_spin_splitting_coefficient_α_eV_Å": 0}, "ground_state": {"method": "r²SCAN", "program": "dft", "energy_above_hull_meV_per_atom": 0, "magnetic_order": "none"}, "notes_on_the_results": {"notes": ["Without the coupling, neither edge is a threefold level that lies clear of the other bands, so no split-off energy is given."]}, "run_times": {"this_property": ["r²SCAN+SOC single point with band energies (12 atoms, 36 k-points, with a search for the band edges over many further k-points): 13 s on 16 vCPUs (AMD EPYC)."]}}